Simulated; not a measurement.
{"formula": "InAlSb2", "space_group": "I-42d", "property": "second-order optical susceptibility", "method": {"name": "r²SCAN perturbation theory to third order, for the electrons at low frequency with the ions held, on the structure from r²SCAN+rVV10", "program": "The DFT code, with our own scripts for the figures over directions", "known_error": "In our tests on CdTe, ZnGeP₂, GaAs and ZnO, whose gaps in r²SCAN are under 1.5 eV, the largest entries were 1.2, 1.2, 1.35 and 3.2 times those measured with infrared light (ZnO's by Zu et al., arXiv:2304.14532), and a smaller entry was far rougher."}, "notes": ["The response has local fields but no excitons, and keeps r²SCAN's own gap, which is about 1.1 eV on its k-mesh, though a mesh can miss the band edges.", "d is half of χ⁽²⁾, in Voigt's notation with x, y and z along a, b and c. Symmetry, and Kleinman's at low frequency, gives the entries that aren't listed, and all change sign in the inverted crystal.", "A powder's d is Kurtz and Perry's root mean square over orientations, which ignores phase matching. The largest d is a size, without its sign.", "Miller's ratio is the powder's d over the cube of the mean linear susceptibility.", "A direction in square brackets is a lattice vector's.", "The values leave out spin–orbit coupling.", "The remaining notes are on the crystal's structure and ground state.", "Without spin–orbit coupling, a narrow gap in r²SCAN+rVV10 of a compound of Sb, Te, Hg or Tl can be too wide as well as too narrow.", "With spin–orbit coupling a gap in r²SCAN+rVV10 is usually too narrow, so it needn't be nearer the real one than the gap without."], "caution": "Some of these results are doubtful; see the notes after them.", "values": {"powder_d_pm_per_V": 123, "largest_d_with_pump_and_harmonic_polarised_alike_pm_per_V": 168, "light_polarised_for_that_d": "along [221]", "d_pm_per_V": {"d14": 145}, "refractive_indices_for_light_polarised": {"across c": 3.476, "along c": 3.443}, "miller_ratio_pm_per_V": 0.092}, "structure": {"cell": {"a": 6.335, "c": 12.638}, "sites": [["In", "4a", 0, 0, 0], ["Al", "4b", 0, 0, 0.5], ["Sb", "8d", 0.271, 0.25, 0.125]], "relaxed_in": "r²SCAN+rVV10", "starting_structure": "a calculated one from the Alexandria database"}, "ground_state": {"method": "r²SCAN+rVV10", "program": "dft", "energy_above_hull_meV_per_atom": 0, "magnetic_order": "none"}, "notes_on_the_results": {"notes": ["The k-points, the basis and the real-space grids leave an error of up to about 14% of the largest entry of χ⁽²⁾. That is the program's own bound, whose part from the k-points was 2 to 25 times the true error in our tests."]}, "run_times": {"this_property": ["r²SCAN DFPT Raman tensors and χ⁽²⁾ with their ground state, 2 runs (8 atoms): 51 min (4×4×4 k-mesh, 640-point k-mesh for the field's response in a reduced basis) and 88 min (5×5×5 k-mesh, 1,200-point k-mesh for the field's response in a reduced basis) on 16 vCPUs (Intel Xeon)."]}}